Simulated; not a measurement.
{"formula": "CaPdP2O7", "space_group": "Imma", "property": "point defect", "of": {"defect": "C on O's site", "site": ["O", "16j", 0.2192, 0.1374, 0.4434]}, "method": {"name": "HSE06 supercell at one k-point, with the atoms held where r²SCAN left them after a search in PBEsol, and corrected for its size", "program": "VASP 6.6.1, with our DFT code for the band gap and the permittivities, and pydefect 0.10.1 for the correction"}, "notes": ["Charges from 0 to −2 were calculated, in a supercell of 110 atoms whose images lie 11.5 Å apart. There, at one mean-value k-point, away from Γ, VASP relaxed nine defect structures with PBEsol, and then, with r²SCAN, the best at each charge that the defect held. A relaxation stops, often at its first step in the second functional, once it is predicted to gain under 4 meV more in the first or 8 meV in the second, and that gain is counted. One that runs out of steps may have up to 50 meV left. The size correction (after Kumagai and Oba) uses a static permittivity of 6.6 to 15.7 by axis. Of three sites it is on the one that is lowest at a charge of −2, by 1.09 and 2.38 eV in PBEsol. Its other charges were started only there, and on another site its levels may differ.", "Only the nearest neighbours are listed, so longer bonds may be left out."], "caution": "The crystal's structure or ground state is in some doubt; see the notes after the results.", "values": {"host_band_gap_eV": 2.37, "stable_charges": [0, -1], "further_charges_may_be_stable": true, "transition_levels": [{"charges": "0/-1", "above_valence_band_eV": 1.58, "below_conduction_band_eV": 0.79}]}, "structure": {"cell": {"a": 5.873, "b": 12.963, "c": 7.26}, "sites": [["Ca", "4a", 0, 0, 0], ["Pd", "4c", 0.25, 0.25, 0.25], ["P", "8h", 0, 0.1398, 0.5616], ["O", "4e", 0, 0.25, 0.6632], ["O", "8h", 0, 0.0574, 0.7031], ["O", "16j", 0.2192, 0.1374, 0.4434]], "relaxed_in": "r²SCAN", "starting_structure": "a calculated one from the Materials Cloud three-dimensional crystals database, as copied in the data set Massive Atomic Diversity"}, "ground_state": {"method": "r²SCAN", "program": "our DFT code", "energy_above_hull_meV_per_atom": 0, "magnetic_order": "none"}, "notes_on_the_results": {"notes": ["VASP then ran HSE06 on two of the defect's structures and on the perfect cell, with the atoms held. Those are the states that were stable in r²SCAN or might become so, and the hybrid hasn't tested any other charge. The valence-band top is the perfect cell's highest level, moved by r²SCAN's step from its k-point to the true top, and the gap of 2.4 eV is HSE06's by our DFT code.", "As the Fermi level rises through the gap, the defect's charge goes from 0 to −1. (0/−1) lies 1.58 eV above the valence-band top and 0.79 eV below the conduction-band bottom. No positive state was found to be stable in the gap.", "Counting from the valence-band top, the study from r²SCAN's energies, in the same gap, has (0/−1) at 1.57 eV.", "At a charge of −1, with one unpaired electron and 75% of the atoms' spin on one C, it has 1 P at 1.73 Å, 1 Pd at 1.94 Å and 1 Ca at 2.46 Å, where O had 1 P at 1.55 Å, 1 Pd at 2.03 Å and 1 Ca at 2.46 Å. At a charge of 0, it has 1 P at 1.80 Å, 1 Pd at 1.84 Å and 1 Ca at 2.61 Å, where O had 1 P at 1.55 Å, 1 Pd at 2.03 Å and 1 Ca at 2.46 Å.", "No run was made at a positive charge, since the search stops where PBEsol shows no level of the defect's own for more holes, so such a state isn't ruled out.", "The remaining notes are on the crystal's structure and ground state.", "In our tests on compounds of Rh, Ir, Pd, Pt or Au with oxygen or a halogen, so narrow a gap in r²SCAN was typically 45 to 65% narrower than HSE06's, which may itself be too wide."], "on_the_method": {"known_error": "Only two deep acceptors' levels were checked, which were 0.06 and 0.13 eV deeper than measured."}}, "run_times": {"this_property": ["Our DFT code, r²SCAN single point (22 atoms, 32 k-points): 9 s on 4 vCPUs (AMD EPYC).", "Our DFT code, HSE06 single point with band energies (22 atoms, 75 k-points, bands at 2 k-points): 2.6 min on 16 vCPUs (AMD EPYC).", "Our DFT code, r²SCAN single point with band energies (22 atoms, 75 k-points, bands at 4 k-points): 14 s on 4 vCPUs (AMD EPYC).", "Our DFT code, r²SCAN DFPT Γ-point phonons, permittivity and Born charges with their ground state (22 atoms, 135 k-points, further k-points of its own for the field's response): 3.1 min on 16 vCPUs (AMD EPYC).", "pydefect, finite-size charge corrections, 8 runs: 2 to 3 s each on 4 vCPUs, summing to 21 s.", "Its runs, timed or not, include those on the perfect crystal, and the semilocal search for the defect's structures."]}}